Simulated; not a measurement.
{"material": "amorphous SiO₂/largely crystalline HfO₂ with an oxide layer of 75% B and 25% Nb", "family": "dipole layers between amorphous silica and largely crystalline hafnia", "design": {"dopant": "Nb", "codopant": "B", "share": 75}, "added_cations_1e14_per_cm2": {"B": 5.44, "Nb": 1.81}, "method": "Learned potentials made this structure. NEP89 quenched the two films, and PET-MAD relaxed them, and then, with every mass set to 25 u, melted the middle of the stack at 5000 K, held it at 3200 K for 4.5 ps, cooled it to 1400 K in 9 ps and then to 100 K, and relaxed it. r²SCAN at 500 eV (PAW, Γ point, dipole correction) then relaxed it for up to 12 steps, towards 0.12 eV/Å. Atoms tagged 0 stayed where the potentials put them, and those tagged 2 moved as one body. The undoped stacks' and crystalline oxides' values were calculated beforehand in the DFT code, with the same PAW files. A threshold shift is the vacuum step of a blank, which is the same stack with a layer of HfO₂, less this stack's.", "check_against_measurements": "This method missed its check: for six elements, differences between mean shifts were 0.32 V off, where 0.25 was allowed and predicting no change gives 0.44. That supports a large change's direction, and not its size. The other quantities are unchecked. No measured shift was compared for B. No measured shift was compared for Nb.", "limits": "There is no silicon channel, gate metal or fixed charge, and the layer was put at the interface by hand. The potentials have no explicit long-range electrostatics. PET-MAD's energies favour large dipoles more than r²SCAN's do, so it probably exaggerates differences between layers. The slab's free faces can set its gap. The melt's height is fixed by an assumed volume for each oxide, which the added thickness mostly repeats.", "note": "This is one small glass. Its step scatters from glass to glass by 0.6 to 1.2 V, depending on the layer, so only the mean of many is a prediction. A state's shares are as the DFT code divides it among the atoms, and another division would give other shares.", "zero_of_the_shifts": "The blank only adds HfO₂ to HfO₂, which should shift nothing, yet its vacuum step lies 0.26 ± 0.05 V from that of the stack with no layer, for an unknown cause. So the zero of these shifts is unsure by about that much, and those from the blank were mostly more negative than the measured ones. This layer's mean shift is negative from the blank and positive from the stack with no layer, so the calculation doesn't show which way it moves a threshold.", "threshold_shift_of_all_cells_V": {"mean": -0.099, "standard_error": 0.079, "cells": 126, "mean_from_the_stack_with_no_layer": 0.168}, "r2SCAN": {"vacuum_step_hafnia_less_silica_eV": -2.131, "slab_gap_eV": 4.052, "highest_filled_state_shares": {"O": 0.96, "Si": 0.02, "Hf": 0.01, "Nb": 0.0, "B": 0.01}, "lowest_empty_state_shares": {"O": 0.33, "Si": 0.01, "Hf": 0.23, "Nb": 0.43, "B": 0.0}, "threshold_shift_V": 0.513, "largest_force_left_eV_per_angstrom": 0.073, "dopants": {"B": {"effective_coordination_number": 2.97, "oxygen_bond_angstrom": 1.371, "share_of_its_oxygens_on_Si": 0.47, "share_of_its_oxygens_on_Hf": 0.47}, "Nb": {"effective_coordination_number": 4.45, "oxygen_bond_angstrom": 1.9, "share_of_its_oxygens_on_Si": 0.44, "share_of_its_oxygens_on_Hf": 0.56}}, "Si_O_Si_bridges": 40, "oxygens_on_one_Si": 16, "O_O_bonds": 0}, "structure_from_the_learned_potentials": {"cell_angstrom": [10.5, 10.5, 29.0], "elements": "O O O O O O Si Si O Si Si O Si Si O O O Si O O O O O Si O Si O O O O O O Si O O Si Si Si O Si O O O O Si O O O Si O O Si Si Si O Si O O O Si O Si O O O Si O O O Si O O O Hf O Hf O O Hf O O O O O Hf Hf O O O O O O Hf O Hf O O O O Hf O O O O O O Hf Hf Hf Hf O O Hf O O O Hf Hf O O O Hf O O O Hf Hf Hf O Hf O O O Hf Hf O O Hf O O O O O Hf O Nb O B O O O O B B O O Nb O B O B B O O O O", "tags": "0100101101011100000011111000011001011101100101010000111000100011111111112112211222121222121121121111222111121211222221222121222221211211121121111111111111111111111111", "positions_angstrom": [[6.141, 8.973, 7.413], [0.068, 3.825, 12.455], [9.391, 1.949, 9.172], [10.166, 5.298, 6.366], [0.999, 7.754, 9.92], [6.963, 2.756, 8.525], [8.359, 3.194, 9.267], [0.133, 7.222, 13.911], [1.742, 6.793, 5.594], [4.744, 8.63, 10.418], [8.683, 5.002, 6.973], [8.737, 0.611, 11.364], [7.459, 2.909, 15.052], [2.686, 7.491, 15.517], [5.403, 3.307, 6.567], [3.148, 7.397, 7.771], [1.824, 9.548, 8.096], [3.17, 6.574, 6.367], [3.683, 3.306, 8.545], [4.172, 9.455, 9.162], [6.27, 9.005, 10.964], [6.494, 4.275, 15.038], [9.411, 6.237, 10.756], [3.647, 3.175, 10.175], [4.571, 7.059, 10.205], [0.199, 6.823, 6.117], [8.494, 9.266, 6.689], [4.538, 7.1, 5.638], [6.724, 8.22, 5.117], [4.37, 1.871, 10.83], [2.623, 4.298, 13.13], [7.877, 6.436, 6.751], [0.592, 8.653, 8.683], [2.134, 3.145, 10.771], [10.077, 9.801, 9.166], [9.01, 0.423, 9.728], [0.431, 6.781, 11.047], [5.607, 9.452, 12.413], [7.638, 0.006, 8.927], [8.214, 5.235, 11.278], [3.784, 8.042, 14.482], [3.407, 5.007, 6.618], [8.854, 4.558, 8.546], [1.459, 5.559, 11.107], [5.357, 8.448, 6.056], [8.556, 5.093, 12.874], [4.016, 9.436, 6.398], [3.019, 8.186, 16.92], [8.147, 7.855, 5.907], [7.968, 3.675, 6.287], [6.979, 1.038, 6.579], [7.304, 10.127, 7.4], [4.588, 1.651, 12.438], [5.336, 5.661, 10.058], [8.056, 2.28, 13.664], [4.506, 4.257, 7.534], [0.11, 7.644, 7.519], [5.345, 5.358, 8.447], [5.966, 8.457, 13.66], [3.329, 9.028, 7.846], [9.567, 7.525, 5.139], [6.842, 2.643, 6.915], [8.188, 3.68, 10.782], [8.059, 10.22, 13.869], [4.08, 9.092, 11.856], [8.756, 0.926, 13.0], [4.459, 4.486, 10.732], [1.183, 7.803, 14.999], [6.783, 5.819, 10.787], [1.593, 4.166, 11.919], [0.548, 7.637, 12.412], [3.177, 1.171, 13.122], [10.341, 3.58, 23.881], [3.48, 9.08, 18.578], [3.195, 7.446, 19.72], [10.34, 10.27, 22.355], [5.09, 9.152, 22.068], [8.249, 8.266, 19.004], [5.129, 6.3, 19.503], [5.089, 6.43, 21.869], [5.09, 3.9, 22.059], [6.838, 3.581, 23.878], [10.122, 1.446, 15.736], [8.59, 9.155, 22.063], [5.119, 1.486, 19.851], [6.84, 5.019, 22.349], [10.342, 6.386, 23.821], [10.338, 1.137, 23.832], [6.884, 5.662, 20.206], [1.589, 9.15, 22.064], [10.368, 5.238, 20.258], [3.534, 4.858, 19.911], [1.589, 7.678, 23.452], [4.463, 3.047, 18.447], [4.282, 4.426, 14.164], [8.591, 3.905, 22.067], [3.923, 0.566, 15.312], [8.58, 5.546, 17.9], [9.5, 2.87, 18.85], [6.811, 9.552, 18.349], [5.098, 1.179, 21.872], [8.59, 6.432, 21.866], [3.337, 8.826, 23.883], [6.697, 0.039, 20.213], [5.406, 8.187, 18.906], [0.124, 7.598, 19.24], [4.729, 1.833, 16.54], [1.59, 2.431, 23.457], [8.764, 6.39, 19.664], [5.089, 7.679, 23.455], [3.211, 2.525, 20.269], [4.939, 0.299, 18.142], [10.342, 5.017, 22.349], [3.34, 6.383, 23.825], [1.594, 6.427, 21.867], [10.338, 8.827, 23.88], [3.34, 10.264, 22.354], [10.025, 9.371, 18.397], [6.839, 6.387, 23.824], [6.84, 8.828, 23.881], [8.591, 1.185, 21.872], [1.649, 1.054, 19.696], [1.592, 3.898, 22.063], [6.728, 2.602, 19.84], [3.341, 3.578, 23.88], [3.341, 5.016, 22.35], [8.589, 7.682, 23.451], [5.091, 2.433, 23.454], [3.342, 1.136, 23.824], [8.422, 1.608, 19.798], [1.586, 1.178, 21.874], [7.408, 6.963, 15.762], [2.77, 5.84, 15.646], [6.84, 10.27, 22.356], [10.388, 2.898, 17.043], [10.282, 0.198, 20.155], [5.747, 5.613, 17.703], [8.59, 2.432, 23.458], [1.549, 9.877, 18.459], [8.474, 0.296, 18.269], [6.844, 1.138, 23.832], [8.549, 3.652, 16.068], [1.848, 5.589, 17.837], [1.537, 6.265, 19.62], [3.919, 3.387, 15.787], [7.242, 5.38, 16.564], [0.078, 5.597, 14.013], [2.917, 0.798, 14.41], [1.657, 0.687, 14.905], [1.445, 2.117, 18.118], [5.131, 2.988, 13.127], [5.738, 0.521, 12.69], [4.944, 7.517, 13.982], [9.877, 4.793, 13.155], [9.426, 9.108, 16.475], [5.105, 6.217, 13.79], [8.061, 8.884, 15.218], [10.33, 0.912, 13.409], [1.904, 5.152, 16.538], [6.66, 9.392, 16.4], [0.362, 1.03, 14.664], [3.66, 3.523, 19.448], [3.386, 10.458, 20.208], [1.09, 4.174, 16.147], [6.582, 1.856, 15.928], [9.169, 7.801, 14.121]]}, "structure_after_r2SCAN": {"cell_angstrom": [10.5, 10.5, 29.0], "elements": "O O O O O O Si Si O Si Si O Si Si O O O Si O O O O O Si O Si O O O O O O Si O O Si Si Si O Si O O O O Si O O O Si O O Si Si Si O Si O O O Si O Si O O O Si O O O Si O O O Hf O Hf O O Hf O O O O O Hf Hf O O O O O O Hf O Hf O O O O Hf O O O O O O Hf Hf Hf Hf O O Hf O O O Hf Hf O O O Hf O O O Hf Hf Hf O Hf O O O Hf Hf O O Hf O O O O O Hf O Nb O B O O O O B B O O Nb O B O B B O O O O", "tags": "0100101101011100000011111000011001011101100101010000111000100011111111112112211222121222121121121111222111121211222221222121222221211211121121111111111111111111111111", "positions_angstrom": [[6.141, 8.973, 7.413], [0.07, 3.744, 12.415], [9.391, 1.949, 9.172], [10.166, 5.298, 6.366], [0.986, 7.742, 9.918], [6.963, 2.756, 8.525], [8.357, 3.191, 9.257], [0.112, 7.111, 13.879], [1.742, 6.793, 5.594], [4.727, 8.606, 10.408], [8.683, 5.002, 6.973], [8.743, 0.567, 11.332], [7.472, 2.807, 14.983], [2.672, 7.375, 15.439], [5.403, 3.307, 6.567], [3.148, 7.397, 7.771], [1.824, 9.548, 8.096], [3.17, 6.574, 6.367], [3.683, 3.306, 8.545], [4.172, 9.455, 9.162], [6.263, 8.957, 10.941], [6.5, 4.164, 14.968], [9.392, 6.214, 10.766], [3.673, 3.143, 10.162], [4.537, 7.035, 10.214], [0.199, 6.823, 6.117], [8.494, 9.266, 6.689], [4.538, 7.1, 5.638], [6.724, 8.22, 5.117], [4.42, 1.831, 10.773], [2.622, 4.279, 13.076], [7.877, 6.436, 6.751], [0.592, 8.653, 8.683], [2.164, 3.076, 10.759], [10.077, 9.801, 9.166], [9.015, 0.419, 9.706], [0.427, 6.731, 11.014], [5.612, 9.407, 12.387], [7.638, 0.006, 8.927], [8.196, 5.21, 11.274], [3.758, 7.938, 14.4], [3.407, 5.007, 6.618], [8.854, 4.558, 8.546], [1.425, 5.481, 11.029], [5.357, 8.448, 6.056], [8.549, 5.009, 12.861], [4.016, 9.436, 6.398], [3.008, 8.063, 16.84], [8.147, 7.855, 5.907], [7.968, 3.675, 6.287], [6.979, 1.038, 6.579], [7.304, 10.127, 7.4], [4.618, 1.599, 12.377], [5.325, 5.648, 10.058], [8.09, 2.196, 13.607], [4.506, 4.257, 7.534], [0.11, 7.644, 7.519], [5.345, 5.358, 8.447], [5.961, 8.396, 13.628], [3.329, 9.028, 7.846], [9.567, 7.525, 5.139], [6.842, 2.643, 6.915], [8.161, 3.661, 10.771], [8.087, 10.133, 13.807], [4.078, 9.079, 11.846], [8.787, 0.844, 12.954], [4.466, 4.46, 10.733], [1.152, 7.678, 14.982], [6.77, 5.813, 10.791], [1.588, 4.109, 11.871], [0.587, 7.534, 12.405], [3.197, 1.13, 13.048], [10.265, 3.451, 23.771], [3.428, 8.957, 18.497], [3.116, 7.32, 19.617], [10.263, 10.141, 22.246], [5.014, 9.023, 21.958], [8.196, 8.139, 18.91], [5.06, 6.158, 19.377], [5.013, 6.301, 21.759], [5.014, 3.771, 21.949], [6.762, 3.452, 23.768], [10.189, 1.297, 15.687], [8.513, 9.026, 21.953], [5.062, 1.358, 19.747], [6.764, 4.89, 22.239], [10.266, 6.257, 23.711], [10.261, 1.008, 23.723], [6.81, 5.536, 20.1], [1.513, 9.021, 21.954], [10.298, 5.112, 20.157], [3.463, 4.723, 19.803], [1.513, 7.549, 23.343], [4.399, 2.911, 18.354], [4.277, 4.354, 14.108], [8.514, 3.776, 21.957], [3.976, 0.445, 15.199], [8.552, 5.404, 17.814], [9.52, 2.694, 18.781], [6.752, 9.409, 18.25], [5.021, 1.05, 21.762], [8.514, 6.304, 21.756], [3.261, 8.697, 23.773], [6.626, -0.1, 20.11], [5.348, 8.044, 18.799], [0.067, 7.461, 19.116], [4.737, 1.711, 16.442], [1.514, 2.302, 23.348], [8.697, 6.267, 19.561], [5.013, 7.55, 23.346], [3.145, 2.398, 20.184], [4.89, 0.162, 18.042], [10.266, 4.888, 22.24], [3.264, 6.255, 23.715], [1.518, 6.298, 21.757], [10.262, 8.698, 23.77], [3.264, 10.135, 22.245], [9.972, 9.239, 18.28], [6.763, 6.258, 23.714], [6.764, 8.699, 23.772], [8.515, 1.056, 21.762], [1.575, 0.94, 19.587], [1.516, 3.769, 21.953], [6.681, 2.454, 19.7], [3.265, 3.449, 23.77], [3.265, 4.887, 22.24], [8.513, 7.554, 23.341], [5.015, 2.304, 23.344], [3.266, 1.007, 23.714], [8.38, 1.459, 19.685], [1.51, 1.049, 21.765], [7.366, 6.86, 15.706], [2.781, 5.722, 15.574], [6.764, 10.142, 22.247], [10.394, 2.778, 16.951], [10.212, 0.053, 20.054], [5.701, 5.473, 17.599], [8.514, 2.303, 23.348], [1.491, 9.767, 18.36], [8.414, 0.156, 18.158], [6.768, 1.009, 23.722], [8.564, 3.543, 15.992], [1.772, 5.471, 17.718], [1.465, 6.132, 19.507], [3.919, 3.257, 15.696], [7.213, 5.264, 16.479], [0.064, 5.491, 13.997], [2.955, 0.679, 14.316], [1.702, 0.505, 14.818], [1.463, 2.026, 18.017], [5.148, 2.938, 13.066], [5.763, 0.474, 12.665], [4.944, 7.439, 13.936], [9.87, 4.697, 13.124], [9.384, 8.972, 16.372], [5.144, 6.141, 13.768], [8.014, 8.762, 15.118], [10.364, 0.81, 13.352], [1.888, 5.02, 16.429], [6.626, 9.289, 16.301], [0.414, 0.882, 14.599], [3.588, 3.388, 19.349], [3.315, 10.338, 20.109], [1.108, 4.018, 16.02], [6.6, 1.751, 15.858], [9.135, 7.673, 14.038]]}, "run_times": ["melt and quench of 2 cells with the learned potential PET-MAD, 64 runs (166 atoms): 2,622 to 7,358 s each on 4 vCPUs (AMD EPYC, Intel Xeon).", "r²SCAN relaxation, 128 runs (166 atoms): 108 to 1,376 s each on 16 vCPUs (AMD EPYC, Intel Xeon).", "HSE06 single point, 4 runs (166 atoms): 600 to 848 s each on 16 vCPUs (AMD EPYC, Intel Xeon)."]}